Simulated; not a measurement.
{"formula": "Ag5SbTe6", "space_group": "C2/m", "property": "orbital make-up of the electronic states", "method": {"name": "r²SCAN+rVV10, with Löwdin's projections of the states", "program": "our DFT code", "known_error": "In our tests on 61 crystals, our DFT code and VASP agreed within 0.05 eV on a centre and 1 point on a share nine times in ten, but another choice of orbitals often changes a share by 10 to 60% of itself, and typically moves a centre by 0.1 eV, or by 0.3 for an early metal's d and 0.7 for a metal's p."}, "notes": ["Our DFT code projects the states on free atoms' orbitals, made orthogonal by Löwdin's method, and our own script averages over energy, so counts and shares are approximate.", "A shell's centre is the mean energy of the middle 80% of its filled states, over all its element's atoms, and its marks are the means around their 10% and 90% points. Its count includes its share of the bonds, so a formally empty shell has one too.", "Energies are from the Fermi level, and states are counted down to −12 eV, or −17 for Sb 5s, Sb 5p, Te 5s and Te 5p. A shell may have gaps between its marks, so its centre is a mean and needn't be a level. Weight in a distant band can pull a mark far out, and the centre too.", "Densities of states are of both spins, and are converged to about 5%, except beside narrow peaks and in dips. Those at the Fermi level are averaged over about 0.1 eV, so beside a steep edge they take in its tail.", "The rest of the states lies in shells that aren't named, such as most elements' outer s, or in no orbital, as between the atoms. Most metals' empty p shells aren't projected on, so their neighbours' counts and shares take in part of that weight.", "These states are calculated without spin–orbit coupling, which would split Sb 5p and Te 5p."], "structure": {"cell": {"a": 7.198, "b": 12.454, "c": 7.222, "beta": 110.05}, "sites": [["Ag", "2a", 0, 0, 0], ["Ag", "4g", 0, 0.3442, 0], ["Ag", "4h", 0, 0.1706, 0.5], ["Sb", "2d", 0, 0.5, 0.5], ["Te", "4i", 0.2314, 0, 0.738], ["Te", "8j", 0.2449, 0.3297, 0.764]], "relaxed_in": "r²SCAN+rVV10", "starting_structure": "a calculated one from the Alexandria database"}, "values": {"filled_shells": {"Ag 4d": {"electrons_per_atom": 9.8, "centre_eV": -4.48, "lower_mark_eV": -5.3, "upper_mark_eV": -3.2}, "Sb 5s": {"electrons_per_atom": 1.8, "centre_eV": -9.25, "lower_mark_eV": -12.7, "upper_mark_eV": -2.8}, "Sb 5p": {"electrons_per_atom": 2.8, "centre_eV": null, "lower_mark_eV": null, "upper_mark_eV": -1.3}, "Te 5s": {"electrons_per_atom": 1.9, "centre_eV": -11.36, "lower_mark_eV": -12.3, "upper_mark_eV": -6.7}, "Te 5p": {"electrons_per_atom": 4.5, "centre_eV": -2.91, "lower_mark_eV": -5.5, "upper_mark_eV": -0.6}}, "states_at_the_fermi_level_per_eV_per_atom": 0.5, "mean_states_per_eV_per_atom_in_ranges_from_the_fermi_level": {"−1.5 to 0 eV": 0.58, "−0.3 to 0 eV": 0.5, "0 to 0.3 eV": 0.49, "0 to 1.5 eV": 0.25}, "shares_at_the_fermi_level_percent": {"Te 5p": 74, "Ag 4d": 13, "Sb 5p": 3, "Sb 5s": 3, "Te 5s": 1, "the rest": 6}, "states_at_the_fermi_level_per_eV_per_atom_of_its_element": {"Ag 4d": 0.16, "Sb 5s": 0.16, "Sb 5p": 0.16, "Te 5s": 0.014, "Te 5p": 0.73}}, "ground_state": {"method": "r²SCAN+rVV10", "program": "our DFT code", "energy_above_hull_meV_per_atom": 25, "magnetic_order": "none"}, "notes_on_the_results": {"notes": ["Part of Sb 5p lies far down, among the s bands, which pull its lower mark down to −10.4 eV, and can pull its centre too, which comes out at −4.19 eV, so neither is given as a value.", "Within 1.5 eV of the Fermi level the density of states, per eV and atom and averaged over about 0.1 eV, is highest (0.65) at −0.70 eV. Within 1.5 eV of the Fermi level it is lowest (0.009) at +1.00 eV."]}, "run_times": {"this_property": ["Our DFT code, r²SCAN+rVV10 single point with density of states (12 atoms, 6×6×6 k-mesh, 1,210-point k-mesh for the density of states): 71 s on 16 vCPUs (AMD EPYC)."]}}